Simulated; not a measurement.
{"formula": "TiNi9In2", "space_group": "P4/mmm", "property": "orbital make-up of the electronic states", "method": {"name": "r²SCAN, with Löwdin's projections of the states", "program": "our DFT code", "known_error": "In our tests on 61 crystals, our DFT code and VASP agreed within 0.05 eV on a centre and 1 point on a share nine times in ten, but another choice of orbitals often changes a share by 10 to 60% of itself, and typically moves a centre by 0.1 eV, or by 0.3 for an early metal's d and 0.7 for a metal's p."}, "notes": ["Our DFT code projects the states on free atoms' orbitals, made orthogonal by Löwdin's method, and our own script averages over energy, so counts and shares are approximate.", "A shell's centre is the mean energy of the middle 80% of its filled states, over all its element's atoms, and its marks are the means around their 10% and 90% points. Its count includes its share of the bonds, so a formally empty shell has one too.", "Energies are from the Fermi level, and states are counted down to −12 eV, or −17 for Ti 3d, In 5s and In 5p. A shell may have gaps between its marks, so its centre is a mean and needn't be a level. Weight in a distant band can pull a mark far out, and the centre too.", "Densities of states are of both spins, and are converged to about 5%, except beside narrow peaks and in dips. Those at the Fermi level are averaged over about 0.1 eV, so beside a steep edge they take in its tail.", "The rest of the states lies in shells that aren't named, such as most elements' outer s, or in no orbital, as between the atoms. Most metals' empty p shells aren't projected on, so their neighbours' counts and shares take in part of that weight.", "These states are calculated without spin–orbit coupling, which would split In 5p."], "caution": "The crystal's structure or ground state is in some doubt; see the notes after the results.", "structure": {"cell": {"a": 3.66, "c": 10.929}, "sites": [["Ti", "1a", 0, 0, 0], ["Ni", "1c", 0.5, 0.5, 0], ["Ni", "2e", 0, 0.5, 0.5], ["Ni", "2h", 0.5, 0.5, 0.3298], ["Ni", "4i", 0, 0.5, 0.1567], ["In", "2g", 0, 0, 0.3296]], "relaxed_in": "r²SCAN", "starting_structure": "a calculated one from the Alexandria database"}, "values": {"filled_shells": {"Ti 3d": {"electrons_per_atom": 2.9, "centre_eV": -2.63, "lower_mark_eV": -4.4, "upper_mark_eV": -0.8}, "Ni 3d": {"electrons_per_atom": 8.9, "centre_eV": -1.84, "lower_mark_eV": -3.4, "upper_mark_eV": -0.7}, "In 5s": {"electrons_per_atom": 1.3, "centre_eV": -6.65, "lower_mark_eV": -9.2, "upper_mark_eV": -1.9}, "In 5p": {"electrons_per_atom": 2.5, "centre_eV": -4.08, "lower_mark_eV": -7.2, "upper_mark_eV": -1.6}}, "states_at_the_fermi_level_per_eV_per_atom": 0.79, "mean_states_per_eV_per_atom_in_ranges_from_the_fermi_level": {"−1.5 to 0 eV": 2.03, "−0.3 to 0 eV": 0.68, "0 to 0.3 eV": 0.54, "0 to 1.5 eV": 0.54}, "shares_at_the_fermi_level_percent": {"Ni 3d": 88, "Ti 3d": 3, "In 5p": 2, "In 5s": 1, "the rest": 6}, "states_at_the_fermi_level_per_eV_per_atom_of_its_element": {"Ti 3d": 0.26, "Ni 3d": 0.93, "In 5s": 0.067, "In 5p": 0.12}}, "ground_state": {"method": "r²SCAN", "program": "our DFT code", "energy_above_hull_meV_per_atom": 42, "magnetic_order": "ferromagnetic"}, "notes_on_the_results": {"notes": ["Within 1.5 eV of the Fermi level the density of states, per eV and atom and averaged over about 0.1 eV, is highest (3.11) at −1.25 eV. Within 1.5 eV of the Fermi level it is lowest (0.26) at +0.40 eV.", "The remaining notes are on the crystal's structure and ground state.", "DFT often gives a metal weak moments that the real one lacks, so this one's may not be real."]}, "run_times": {"this_property": ["Our DFT code, r²SCAN single point with density of states (12 atoms, 400 k-points, 1,944-point k-mesh for the density of states, spin-polarised): 64 s on 16 vCPUs (AMD EPYC)."]}}